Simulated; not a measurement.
{"property": "core-level binding energies and their shifts (XPS)", "surface": "hydroxylated wurtzite ZnO(0001), with 5.6 bridging OH per nm²", "species": "AlMe2Cl (chlorodimethylaluminium), after a reaction on the surface. It is split into C2H6Al (bonded to the surface's O) and Cl (bonded to the surface's Zn). Within the adsorbate 1 Al–Cl bond opened. Within the slab 6 Zn–O bonds opened.", "structure_from": "r²SCAN+rVV10 in our DFT code relaxed it, after a search with a learned potential. That search was for the whole adsorbate and met this product on the way, so other products may lie lower, and the barrier to it wasn't calculated. In that functional it lies at -3.97 eV from the clean slab and the free adsorbate.", "series": ["Core levels of the products of the adsorption of the methylaluminium chlorides on hydroxylated wurtzite ZnO(0001), with 5.6 bridging OH per nm², changing the number of Cl", "Core levels of the products of the adsorption of compounds of Al on hydroxylated wurtzite ZnO(0001), with 5.6 bridging OH per nm², changing the ligands", "Core levels of the products of the adsorption of AlMe2Cl on hydroxylated (0001) faces of semiconductors, changing the compound", "Core levels of the products of the adsorption of AlMe2Cl on hydroxylated crystalline oxides, changing the oxide"], "slab": "The slab was cut from the bulk crystal, with 4 bilayers, of which the lowest 2 are held. It has one OH for every two top Zn, at places that were sought with the learned potential PET-MAD and ranked in r²SCAN+rVV10. Its back has H on half of the O, which fills its bands. Here its cell has 18 H, 54 O, 48 Zn, Al, 2 C and Cl in all, on 1.08 nm², which makes 0.92 of the added species per nm². The slab is undoped, so the field of the crystal's spontaneous polarisation isn't screened by carriers.", "definition": "A binding energy is the energy that takes one electron out of that atom's core shell, with the other electrons relaxed and the nuclei held, as in the main line of an X-ray photoelectron spectrum (XPS). It counts from the clean face's vacuum level, with the substrate's own lines held where they are on the clean face, as spectra are aligned in practice. A measured spectrum counts from the sample's Fermi level, and so lies several eV lower, so it's the distances between the lines here, the substrate's included, that compare with one. A shift is this line less the other, so that a positive one is a higher binding energy. Its initial-state part is the change in the depth of the shell's Kohn–Sham level without a hole, and its final-state part is the rest, which is negative where the hole is better screened. Satellites, multiplets and vibrations are left out.", "method": "Plane-wave PAW DFT in VASP 6.6.1, in r²SCAN, HSE06 and PBEsol, all on that one structure, with a cutoff of 450 eV, real-space projectors, Gaussian smearing of 0.05 eV, the Γ point, and the Coulomb kernel cut off across the vacuum. The PAW files are H, O, Zn, Al_GW, C and Cl_GW. Each energy is the difference of two self-consistent total energies, with and without the hole (ΔSCF). The hole is spherical and has no spin, and the rest of the core is frozen. The runs have no spin. The electron leaves the slab. Our own classical correction turns the thin slab, with a hole in every cell, into a thick solid with one hole. It treats the hole as a charge in a layered dielectric (after Komsa and Pasquarello, Phys. Rev. Lett. 110, 095505, 2013), whose permittivity is the slab's own answer to a field in r²SCAN. With a hole the bands' fillings are held, with few or no empty bands, so VASP's warnings of too few bands and of their order are expected. The energy is minimised until a step gains under 3 meV, or for at most 16 steps (twice, if those still gain over 30), in PBEsol from the ground state's orbitals, and then in each other functional from the last one's. That aims at the state which grows out of the ground state, though where the hole pulls an empty level down, electrons can drift into it. Charges are Bader's, from critic2, and count the hole's own. They're only a rough guide to a shift, since a hole makes its atom's basin swell, and the border between two atoms of one element moves easily. So a species' gain of Bader electrons overstates what the hole draws from the slab, most of all where its atom is bonded to the surface. A bond here is a distance within about 0.4 Å of the sum of two covalent radii. For H that is 0.3 Å, so a line's fragment may be named without an H that bridges to the surface.", "scale": "The calculation gives only differences, so each functional is made to match one measured line of each element, which no shift depends on: Al 2p3/2 at 72.7 eV from the Fermi level in aluminium (as given by Preobrajenski et al., 2021), with HSE06 made to match r²SCAN on AlCl3 gas instead; Cl 2p3/2 at 207.39 eV in HCl gas (as given by Beach, 1985); C 1s at 290.84 eV in CH4 gas (as given by Wang and Chong, 2025); Zn 2p3/2 at 1021.8 eV from the Fermi level in zinc (as given by the X-Ray Data Booklet), with HSE06 made to match r²SCAN on ZnMe2 gas instead; O 1s at 539.9 eV in H2O gas (as given by Ozaki et al., 2016). ", "known_errors": "Our lab check was on OH, water and small molecules on oxides, half of them on TiO₂. r²SCAN missed 14 measured shifts between two lines of one element in one sample by 0.30 eV on average, or 11% of their mean size (HSE06 by 0.31 eV and PBEsol by 0.29 eV), and by 1.1 at most, and had the right sign in 14 of the 14 of 0.2 eV or more. It missed 4 distances between lines of unlike elements by 0.34 eV on average, or 0.16% (HSE06 by 0.26 eV and PBEsol by 0.53 eV), and by 0.5 at most. That met our own marks. It had no case like this one, with such a species on this sort of substrate, so these values' errors may be larger. The scale of Al and Zn is set in a metallic crystal, and carries over to other materials less well. On such scales r²SCAN's binding energies of gases were off from measurements by -0.1 to +0.1 eV for Sn, -1.2 to -0.3 eV for Ti, -1.1 to -0.3 eV for Cr, +0.3 to +0.4 eV for Fe and +0.2 to +0.9 eV for Co (at most 0.3%), and no other element was tested. A distance between such a line and another element's has that error too, and shifts between like compounds should be surer. On the molecules by which we chose the PAW files, r²SCAN's shifts differed on average from those of all-electron PySCF, whose whole core relaxes, by 0.15 eV for Al (6%; 6 molecules; 0.09 eV in the final-state part alone), 0.09 eV for Cl (3%; 7 molecules; 0.03 eV in the final-state part alone), 0.05 eV for C (1%; 10 molecules; 0.03 eV in the final-state part alone), 0.14 eV for Zn (6%; 3 molecules; 0.29 eV in the final-state part alone) and 0.03 eV for O (2%; 8 molecules; 0.05 eV in the final-state part alone). In tests on a few insulators and semiconductors, a line moved by 0.03 eV on average and 0.16 at most with the holes twice as far apart, at the same coverage (21 holes, in PBEsol); by 0.03 eV on average and 0.10 at most with a thicker slab (9 holes, in PBEsol); by 0.01 eV on average and 0.08 at most with a finer k-mesh (15 holes, in PBEsol); by 0.03 eV on average and 0.13 at most with a cutoff of 600 eV and exact projectors (9 holes, in r²SCAN). Between our thin slabs of one compound, the distance of the substrate's own lines from each other varies by up to about 0.4 eV (0.7 in SrTiO₃). No shift of a surface species from a free molecule was checked against measurements, and such a one also has the error of the face's vacuum level. The lines are for this coverage, and include the field of the species in the other cells. In three PBEsol tests outside metals, a quarter of the coverage moved a line by 0.14 to 0.37 eV, or 14 to 27% of the species' change to the vacuum level. A line also depends on its structure: bonds 0.02 Å shorter moved one molecule's Hf 4f by 0.22 eV.", "not_calculated": "The lines of 1 further sort of atom in or beside the species.", "substrate": {"about": "Its own lines are of a hole on one atom near the clean slab's middle, which is only 5 Å under its outermost atoms, moved by their initial-state shifts to the mean of that element's atoms there.", "doubt": "This polar slab has a field of its own, which tilted the inner levels by about 0.14 eV a bilayer in a PBEsol test of one ending. That lowers the top's lines against the substrate's own by roughly 0.2 eV, which isn't taken out, and can be most of a shift.", "binding_energy_eV": {"Zn 2p3/2": {"r²SCAN": 1024.07, "HSE06": 1024.06, "PBEsol": 1024.09}, "O 1s": {"r²SCAN": 533.28, "HSE06": 533.11, "PBEsol": 533.52}}, "standard_deviation_of_those_atoms'_levels_in_r²SCAN_eV": {"Zn": 0.13, "O": 0.07}, "electronic_permittivity_in_the_slab's_middle_in_r²SCAN": 4.5, "change_of_the_vacuum_level_from_the_clean_face's_in_r²SCAN_eV": 1.82}, "lines": [{"line": "Al 2p3/2", "atom": "Al1", "which_is": "Al in C2H6Al, bonded to 2 C, and to 2 O of the surface", "atoms_like_it_with_itself": 1, "bond_lengths_ang": {"C": [1.96, 2.0], "surface O": [1.81, 1.81]}, "height_over_the_clean_face's_outermost_heavy_atom_ang": 1.5, "binding_energy_eV": {"r²SCAN": 75.95, "HSE06": 75.83, "PBEsol": 75.87}, "shifts": [{"from": "free AlMe2Cl's Al bonded to 2 C and Cl", "eV": {"r²SCAN": -4.51, "HSE06": -4.6, "PBEsol": -4.5}, "initial-state_part_in_r²SCAN_eV": -3.28, "final-state_part_in_r²SCAN_eV": -1.23}], "in_r²SCAN": {"bader_charge_without_and_with_the_hole_e": [2.38, 2.62], "species'_gain_of_bader_electrons_with_the_hole": 0.28, "correction_for_the_hole's_images_already_included_eV": 3.32}}, {"line": "Cl 2p3/2", "atom": "Cl2", "which_is": "Cl, bonded to Zn of the surface", "atoms_like_it_with_itself": 1, "bond_lengths_ang": {"surface Zn": [2.37]}, "height_over_the_clean_face's_outermost_heavy_atom_ang": 0.6, "binding_energy_eV": {"r²SCAN": 201.56, "HSE06": 201.49, "PBEsol": 201.64}, "shifts": [{"from": "free AlMe2Cl's Cl bonded to Al", "eV": {"r²SCAN": -3.79, "HSE06": -3.84, "PBEsol": -3.73}, "initial-state_part_in_r²SCAN_eV": -1.88, "final-state_part_in_r²SCAN_eV": -1.91}], "in_r²SCAN": {"bader_charge_without_and_with_the_hole_e": [-0.69, 0.01], "species'_gain_of_bader_electrons_with_the_hole": 0.26, "correction_for_the_hole's_images_already_included_eV": 3.07}}, {"line": "C 1s", "atom": "C3", "which_is": "C in C2H6Al, bonded to 3 H and Al", "atoms_like_it_with_itself": 1, "bond_lengths_ang": {"H": [1.09, 1.09, 1.1], "Al": [1.96]}, "height_over_the_clean_face's_outermost_heavy_atom_ang": 3.4, "binding_energy_eV": {"r²SCAN": 286.3, "HSE06": 286.29, "PBEsol": 286.43}, "shifts": [{"from": "free AlMe2Cl's C bonded to 3 H and Al", "eV": {"r²SCAN": -3.61, "HSE06": -3.65, "PBEsol": -3.56}, "initial-state_part_in_r²SCAN_eV": -2.69, "final-state_part_in_r²SCAN_eV": -0.92}], "in_r²SCAN": {"bader_charge_without_and_with_the_hole_e": [-0.71, -1.35], "species'_gain_of_bader_electrons_with_the_hole": 0.13, "correction_for_the_hole's_images_already_included_eV": 3.67}}, {"line": "C 1s", "atom": "C4", "which_is": "C in C2H6Al, bonded to 3 H and Al", "atoms_like_it_with_itself": 1, "bond_lengths_ang": {"H": [1.09, 1.1, 1.1], "Al": [2.0]}, "height_over_the_clean_face's_outermost_heavy_atom_ang": 1.1, "binding_energy_eV": {"r²SCAN": 286.61, "HSE06": 286.63, "PBEsol": 286.66}, "shifts": [{"from": "free AlMe2Cl's C bonded to 3 H and Al", "eV": {"r²SCAN": -3.29, "HSE06": -3.31, "PBEsol": -3.33}, "initial-state_part_in_r²SCAN_eV": -1.77, "final-state_part_in_r²SCAN_eV": -1.52}], "in_r²SCAN": {"bader_charge_without_and_with_the_hole_e": [-0.7, -1.32], "species'_gain_of_bader_electrons_with_the_hole": 0.17, "correction_for_the_hole's_images_already_included_eV": 3.18}}, {"line": "Zn 2p3/2", "atom": "Zn5", "which_is": "surface Zn bonded to 3 O, and to Cl of the species", "atoms_like_it_with_itself": 1, "bond_lengths_ang": {"O": [1.94, 1.96, 1.98], "species Cl": [2.37]}, "height_over_the_clean_face's_outermost_heavy_atom_ang": -1.3, "binding_energy_eV": {"r²SCAN": 1024.51, "HSE06": 1024.53, "PBEsol": 1024.46}, "shifts": [{"from": "the substrate's own line", "eV": {"r²SCAN": 0.44, "HSE06": 0.47, "PBEsol": 0.37}, "initial-state_part_in_r²SCAN_eV": 0.33, "final-state_part_in_r²SCAN_eV": 0.11}], "in_r²SCAN": {"bader_charge_without_and_with_the_hole_e": [1.25, 1.82], "correction_for_the_hole's_images_already_included_eV": 2.93}}, {"line": "O 1s", "atom": "O6", "which_is": "surface O bonded to H and Zn, and to Al of the species", "atoms_like_it_with_itself": 2, "bond_lengths_ang": {"H": [0.98], "Zn": [1.98], "species Al": [1.81]}, "hydrogen_bonds": ["donated to O, 1.89 Å from the H"], "height_over_the_clean_face's_outermost_heavy_atom_ang": 0.6, "binding_energy_eV": {"r²SCAN": 534.56, "HSE06": 534.45, "PBEsol": 534.58}, "shifts": [{"from": "the substrate's own line", "eV": {"r²SCAN": 1.28, "HSE06": 1.34, "PBEsol": 1.06}, "initial-state_part_in_r²SCAN_eV": -0.11, "final-state_part_in_r²SCAN_eV": 1.39}], "in_r²SCAN": {"bader_charge_without_and_with_the_hole_e": [-1.46, -0.94], "range_of_the_like_atoms'_initial-state_shifts_from_this_one_eV": [0.0, 0.13], "correction_for_the_hole's_images_already_included_eV": 3.12}}, {"line": "Zn 2p3/2", "atom": "Zn7", "which_is": "surface Zn bonded to 3 O", "atoms_like_it_with_itself": 1, "bond_lengths_ang": {"O": [1.92, 1.93, 1.95]}, "height_over_the_clean_face's_outermost_heavy_atom_ang": -1.5, "binding_energy_eV": {"r²SCAN": 1024.84, "HSE06": 1024.89, "PBEsol": 1024.76}, "shifts": [{"from": "the substrate's own line", "eV": {"r²SCAN": 0.77, "HSE06": 0.83, "PBEsol": 0.67}, "initial-state_part_in_r²SCAN_eV": 0.7, "final-state_part_in_r²SCAN_eV": 0.07}], "in_r²SCAN": {"bader_charge_without_and_with_the_hole_e": [1.25, 1.81], "correction_for_the_hole's_images_already_included_eV": 2.93}}, {"line": "Zn 2p3/2", "atom": "Zn8", "which_is": "surface Zn bonded to 4 O", "atoms_like_it_with_itself": 3, "bond_lengths_ang": {"O": [1.99, 2.03, 2.04, 2.12]}, "height_over_the_clean_face's_outermost_heavy_atom_ang": -1.2, "binding_energy_eV": {"r²SCAN": 1024.57, "HSE06": 1024.6, "PBEsol": 1024.48}, "shifts": [{"from": "the substrate's own line", "eV": {"r²SCAN": 0.49, "HSE06": 0.54, "PBEsol": 0.39}, "initial-state_part_in_r²SCAN_eV": 0.21, "final-state_part_in_r²SCAN_eV": 0.28}], "in_r²SCAN": {"bader_charge_without_and_with_the_hole_e": [1.31, 1.87], "range_of_the_like_atoms'_initial-state_shifts_from_this_one_eV": [-0.15, 0.11], "correction_for_the_hole's_images_already_included_eV": 2.93}}], "agreement_of_the_functionals": {"shifts_whose_sign_they_agree_on": 8, "shifts_whose_sign_they_disagree_on": 0, "their_mean_span": "0.13 eV, or 6% of the shifts' mean size"}, "clean_face's_top_atoms'_binding_energies_in_r²SCAN_eV": ["O bonded to H and 3 Zn, 0.0 Å deep: 534.63", "Zn bonded to 5 O, 1.1 Å deep: 1024.53", "Zn bonded to 4 O, 1.4 Å deep: 1024.38", "O bonded to 4 Zn, 1.7 Å deep: 533.29", "O bonded to 4 Zn, 2.1 Å deep: 533.06"], "structure": {"about": "In Å, with z along the outward normal. The atoms with lines are numbered, and the rest of the species and the slab's nearest atoms follow.", "cell_ang": [[11.174, 0.0, 0.0], [-5.587, 9.677, 0.0], [0.0, 0.0, 25.0]], "atoms": ["Al1 0.00 0.00 0.00", "Cl2 4.31 3.20 -0.86", "C3 -0.59 -0.04 1.87", "C4 1.94 0.27 -0.40", "Zn5 5.02 2.02 -2.80", "O6 -0.46 -1.51 -0.88", "Zn7 2.34 0.21 -2.94", "Zn8 2.33 3.64 -2.65", "H -1.68 -0.13 1.95", "H -0.30 0.86 2.41", "H -0.17 -0.89 2.41", "H 2.60 0.45 0.46", "H 2.10 1.18 -1.02", "H 2.36 -0.62 -0.90", "H 0.05 -2.33 -0.72", "O -0.84 1.30 -0.93", "O 0.48 0.17 -3.44", "O 3.13 1.92 -3.37", "O 5.87 0.39 -3.41", "O 3.26 -1.49 -3.20", "O 6.08 3.54 -3.46", "Zn -0.57 -1.40 -2.85", "O 3.34 5.22 -3.29", "O 0.48 3.34 -3.43", "O 1.25 5.07 -1.50", "H -1.78 1.52 -0.76", "H 1.23 5.00 -0.54", "Zn 5.22 5.15 -2.66", "O 6.60 5.82 -1.27", "H 6.95 2.02 -0.61", "O 2.34 0.20 -5.93", "Zn 3.27 -1.43 -5.27", "Zn -0.35 5.01 -2.81", "O 7.64 1.91 -1.26", "Zn 3.22 1.88 -5.35", "Zn 2.14 6.74 -2.61", "Zn 0.43 0.21 -5.41", "Zn 7.89 3.26 -2.77"]}, "run_times": ["the ground state of a slab in VASP, in PBEsol and then r²SCAN and then HSE06, with its answer to a field (124 atoms): 2,469 s on 16 vCPUs (AMD EPYC).", "a core hole of a slab in VASP, in PBEsol and then r²SCAN and then HSE06, 8 runs (124 atoms): 1,226 to 2,090 s each on 16 vCPUs (AMD EPYC, Intel Xeon)."]}